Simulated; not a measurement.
{"formula": "Ti4InC2S", "space_group": "P-6m2", "property": "optical response and colour of a metal", "method": {"name": "r²SCAN", "program": "dft", "known_error": "In our tests on 21 metals, its reflectance near 633 nm missed the measured one by 4 percentage points in the median, but by 19 to 28 in copper, TiN and AuAl₂, and in an earlier test by 38 in VN."}, "notes": ["The spectrum is that of independent particles, without local fields or spin–orbit coupling. The free electrons' damping isn't calculated, but taken as 0.1 eV. The transitions between bands are smeared by 0.1 eV, and their lifetimes, which would smooth peaks and dips, are left out.", "A reflectance is a flat surface's at normal incidence, and the colour is that of its mirror reflection in daylight. They and ε are means over polarisations. The film is free-standing and has that mean ε, and the sunlight is AM1.5G. The sphere is far smaller than the wavelength, and a value for a range is a mean over photon energy.", "The lowest plasmon is taken as the first energy at which ε₁ rises through zero with an ε₂ under 2, or under 5 if that zero is sharp. The strongest peak of energy loss can lie far higher. Over 8 eV ε₁ often grazes zero, so the plasmon can be many eV wide, and another zero could have counted. Its energy hasn't been tested against measurement."], "structure": {"cell": {"a": 3.166, "c": 12.671}, "sites": [["Ti", "2g", 0, 0, 0.3659], ["Ti", "2h", "1/3", "2/3", 0.1902], ["In", "1a", 0, 0, 0], ["C", "2i", "2/3", "1/3", 0.2754], ["S", "1d", "1/3", "2/3", 0.5]], "relaxed_in": "r²SCAN", "starting_structure": "a calculated one from the Open Quantum Materials Database"}, "values": {"unscreened_plasma_energy_of_free_electrons_eV": 2.88, "least_unscreened_plasma_energy_over_polarisations_eV": 2.02, "polarisation_of_plasmon_and_onset": "across c", "lowest_plasmon_eV": 16.71, "interband_onset_eV": null, "reflectance_percent": {"450 nm": 43, "550 nm": 51, "633 nm": 53, "650 nm": 52}, "permittivity_at_633_nm": {"ε1": 4.2, "ε2": 22}, "interband_ε2": {"0.5 eV": 50, "0.75 eV": 52, "1 eV": 31, "1.25 eV": 22, "1.5 eV": 17, "2 eV": 21, "3 eV": 12, "5 eV": 11}, "colour_CIELAB": {"L*": 76, "a*": 0, "b*": 8, "C*": 8}, "sunlight_absorbed_by_an_opaque_piece_percent": 48, "daylight_through_a_10_nm_film_percent": 26, "width_of_hyperbolic_range_eV": 0.0, "absorption_of_a_small_sphere_in_water_um2_per_um3": {"400 to 700 nm": 15, "700 to 1350 nm": 5.6}, "mean_interband_ε2_from_800_to_2500_nm": 34}, "ground_state": {"method": "r²SCAN", "program": "dft", "energy_above_hull_meV_per_atom": 0, "magnetic_order": "none"}, "notes_on_the_results": {"notes": ["The free electrons' plasma energy is 2.88 eV (3.2 across c and 2.0 along c). The plasmon is given for light polarised across c, where the crystal conducts best. That polarisation's ε₁ first rises through zero at 0.38 eV, but with an ε₂ of 66 that is too damped to count as a plasmon. The lowest zero that is sharp, or has little loss, is the plasmon at 16.71 eV.", "Up to 8 eV, the mean ε₂ of the transitions between bands has local peaks of 53 at 0.6 eV and 22 at 1.9 eV. For light polarised across c, the ε₂ of the transitions between bands is already over 1 at 0.3 eV, the lowest energy that is looked at, so no onset is given. A clear window, in which it stays under 1 just above the plasmon, is looked for only where the plasmon lies under 5 eV.", "At 633 nm, depending on the polarisation, it reflects 55% across c and 47% along c, a contrast of 8 points.", "The absorption of a small sphere of it in water has no strong, clear peak between 0.5 and 5 eV, but rises to 43 μm² per μm³ by 5 eV. The sphere's plasmon needs ε₁ near −3.5 and a small ε₂.", "From 0.77 eV to 1.47 eV, ε₁ is negative for one polarisation and positive for another, and that is the widest of several such stretches. But to count as hyperbolic it has to be larger in size than ε₂ in both, and no such range is 0.05 eV wide. Within that stretch it comes nearest at 0.96 eV, where ε is −9.2 + 39i across c and 6.6 + 25i along c."]}, "run_times": {"this_property": ["r²SCAN single point with independent-particle optics (8 atoms, 784 k-points, 93 bands, k·p interpolation between the k-points): 74 s on 4 vCPUs (AMD EPYC)."]}}